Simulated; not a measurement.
{"formula": "Ca6PtO8", "space_group": "Fm-3m", "property": "relaxed structure and formation energy", "method": {"name": "r²SCAN", "program": "dft", "known_error": "On oxides and halides in our tests, it missed measured formation enthalpies by 0.07 eV per atom and volumes by 1% on average. Its competing phases and elements may have used any of our builds. Put on one zero, their energies agreed within 0.13 meV per atom in nine of ten, but about one magnetic run in fifty ended in another state."}, "notes": ["A learned potential took the relaxation's first steps, and DFT finished it. No distortion of lower symmetry was looked for, except any that an order of spins or orbitals brings, so the crystal may be unstable against one.", "The values with spin–orbit coupling rest on a further run, with no atom moved. All the others leave it out.", "The hull is built from a list of measured and predicted phases of these elements, in the same method. Most of those were relaxed by a learned potential and then loosely by DFT, which in a few left the potential's cell as it was.", "In our tests the cohesive energies of 22 transition metals missed by 0.4 eV per atom on average, and a compound carries its elements' errors in proportion.", "A label such as O1 counts that element's sites, in the structure's order.", "The formation energy is relative to fcc Ca, fcc Pt and O₂ molecules.", "Our list of phases has no other structure of this formula, so none was compared.", "In our tests on compounds of Rh, Ir, Pd, Pt or Au with oxygen or a halogen, the gap in r²SCAN was typically 30 to 50% narrower than HSE06's, which may itself be too wide.", "With spin–orbit coupling a gap in r²SCAN is usually too narrow, so it needn't be nearer the real one than the gap without."], "structure": {"cell": {"a": 9.444}, "sites": [["Ca", "24d", 0, 0.25, 0.25], ["Pt", "4a", 0, 0, 0], ["O", "8c", 0.25, 0.25, 0.25], ["O", "24e", 0.2206, 0, 0]], "relaxed_in": "r²SCAN", "before_relaxation": {"source": "a guess, made by putting other elements into another crystal's structure, and relaxing or resizing it with learned potentials", "space_group": "Fm-3m", "cell": {"a": 9.439}, "sites": [["Ca", "24d", 0, 0.25, 0.25], ["Pt", "4a", 0, 0, 0], ["O", "8c", 0.25, 0.25, 0.25], ["O", "24e", 0.2203, 0, 0]]}}, "values": {"formation_energy_eV_per_atom": -2.756, "energy_above_hull_meV_per_atom": 0, "cohesive_energy_eV_per_atom": 5.48, "band_gap_eV": 2.26, "gap_is_direct": true, "least_direct_gap_eV": 2.26, "density_g_per_cm3": 4.44, "volume_Å3_per_atom": 14.04, "magnetic_order": "none", "formation_energy_with_spin_orbit_eV_per_atom": -2.763, "band_gap_with_spin_orbit_eV": 2.11, "least_direct_gap_with_spin_orbit_eV": 2.11, "dimensions_of_bonding": 3, "is_polar": false, "nearest_neighbours_Å": {"Pt–O": 2.08, "Ca–O": 2.36}, "neighbours": {"Ca": "6 O (2 at 2.36 and 4 at 2.38 Å) [CaO₆ octahedron, angles 77 to 103°]", "Pt": "6 O at 2.08 Å [PtO₆ octahedron]", "O1": "6 Ca at 2.36 Å", "O2": "1 Pt at 2.08 Å and 4 Ca at 2.38 Å"}, "shortest_distances_of_other_pairs_Å": {"Ca–Ca": 3.34, "Ca–Pt": 3.34}, "lowest_mixture_of_other_formulas": [{"formula": "Ca4PtO6", "space_group": "R-3c", "share_of_atoms": 0.733, "formation_energy_eV_per_atom": -2.579, "structure_is_from": "the Materials Project"}, {"formula": "CaO", "space_group": "Fm-3m", "share_of_atoms": 0.267, "formation_energy_eV_per_atom": -3.219, "structure_is_from": "the Materials Project"}], "energy_above_that_mixture_meV_per_atom": -7}, "notes_on_the_results": {"notes": ["Through its 6 O, Ca shares edges with 8 Ca and 2 Pt, and corners with 6 Ca (Ca–O–Ca 167 to 180°). Through its 6 O, Pt shares edges with 12 Ca.", "The relaxed crystal is itself among the listed phases, one built by analogy with a form of Cd₆PtO₈.", "No moments survive from a start with parallel spins.", "The band gap is direct, at X."]}, "run_times": {"relaxation_and_ground_state": ["The learned potential PET-MAD, first guess at the structure, which DFT may not use (15 atoms): 12 s on 4 vCPUs (Intel Xeon).", "r²SCAN single point, 3 runs (15 atoms): from 6 s (3×3×3 k-mesh) to 13 s (4×4×4 k-mesh, spin-polarised) on 4 vCPUs (AMD EPYC), summing to 28 s.", "r²SCAN relaxation (15 atoms, 4×4×4 k-mesh, 5 steps): 9 s on 4 vCPUs (AMD EPYC).", "r²SCAN single point with band energies, 2 runs (15 atoms, 4×4×4 k-mesh): 9 s (bands at 3 k-points) and 13 s (bands at 20 k-points) on 4 vCPUs (AMD EPYC).", "r²SCAN+SOC single point with band energies (15 atoms, 3×3×3 k-mesh, bands at 6 k-points): 15 s on 4 vCPUs (AMD EPYC).", "r²SCAN+SOC single point with band energies (15 atoms, 3×3×3 k-mesh, with a search for the band edges over many further k-points): 7 s on 16 vCPUs (AMD EPYC).", "Together these used 7.6 vCPU-minutes."]}}